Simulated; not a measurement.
{"step": "Mo((CH3)3CN)2(N(CH3)2)* → Mo((CH3)3CN)2* + N(CH3)2*", "face": "Mo(110)", "about": "Part of a network of reactions for the thermal atomic layer deposition of Mo on itself. The slab was cut from the crystal at rev-vdW-DF2's lattice (a = 3.149 Å), and is 6.7 Å thick, with its lowest 50% of atoms held. In rev-vdW-DF2's tests of this slab with Cl, CO and an adatom, a finer k-mesh than the energies' moved an energy of adsorption by up to 0.03 eV (1.5%), a wider cell (where the site was the same) by 0.02 eV (0.8%), and more held layers by 0.02 eV (0.9%), where the percentages are of those energies' mean size. ", "method": "Plane-wave PAW DFT in our DFT code. rev-vdW-DF2 made the structures and vibrations, from starts that learned potentials proposed, and r²SCAN+rVV10, optB88-vdW and RPBE are single points on those structures. optB88-vdW is close kin to rev-vdW-DF2, so their agreement shows little, and RPBE has no dispersion, so it binds large fragments too weakly. A star marks what is adsorbed. Each fragment is alone in its cell on a clean face, where a film that grows is crowded and rough. Energies are electronic, with no zero-point energy unless they say so. The slab is Mo100, with its lowest 50 atoms held, in a cell of 1.75 nm² by 25 Å, with a dipole correction. Its k-mesh is 2×2 shifted for structures and 3×3 for energies, which are extrapolated from a Gaussian smearing of 0.2 eV. Each energy had a search for lower electronic states. rev-vdW-DF2's also tested for a magnet, and the other methods have spin only where it found one. Wavenumbers are with the slab held still, so by the reduced mass the stretch of a bond to one of its atoms is too low, by up to about half where that atom is much the lighter. Reactants and products are each at their lowest found, and apart, from runs that aren't among those timed here. Atoms count as bonded within 1.22 times the sum of their covalent radii plus 0.1 Å, and hollows of different stacking aren't told apart.", "search": "The learned potential PET-MAD began 18 scans and 40 guesses with the bonds half made, and refined the lowest, which it also tried at 24 other places. Another learned potential climbed from 32 copies of the lowest tops. DFT tried 3 of the lowest paths, and a lower one may exist. Moves between sites and conformers are taken to be faster than the step. One calculator jumped between all these structures, which is the likely cause of any warning on its trajectory's energy.", "known_errors": ["Against 15 barriers of small molecules on Ru, Rh, Ir and NiAl, derived from measurements (three are those of functionals that match molecular beams, one of them RPBE), the mean absolute error was 0.41 eV (46% of the mean size) in rev-vdW-DF2, 0.50 (55%) in r²SCAN+rVV10, 0.35 (39%) in optB88-vdW and 0.16 (18%) in RPBE. On average rev-vdW-DF2 put the 7 from the gas 0.56 eV (77%) too low, the 5 splittings on the surface 0.29 eV (31%) too low and the 3 recombinations 0.28 eV (22%) too high. In rev-vdW-DF2, 29 differences between them of over 0.2 eV (0.87 on average) were 58% off, and 86% had the right sign. So rev-vdW-DF2 missed our pass mark (0.2 eV and 25%, with differences under 50% off and 85% right in sign). RPBE met it. Trends between faces are barely tested. No measured case had a halogen, a precursor or a large ligand, or was on Mo or a silicide.", "In all 26 whole reactions that were checked against tabulated enthalpies (of metal halides, carbonyls and RuO₄), all four methods put the way from the gaseous precursor to the film too far uphill, by a mean 1.6 to 1.9 eV a molecule (47% to 57% of the mean size). Their spread doesn't show this error, and how it's shared among the steps is unknown.", "A random 162 steps were searched again on PET-MAD alone, about three times as hard and from another seed. In rev-vdW-DF2 its top was over 0.1 eV lower (about 14% of a typical barrier) in 24, and that much higher in 11. Only 10 of the lower ones were converged saddles that lead to the products, and those were at most 0.5 eV lower.", "As a test of the program alone, VASP made r²SCAN+rVV10 single points on the same structures for 1099 steps of smaller fragments without spin. Its barriers differed from our DFT code's by a mean 0.004 eV (0.6% of their mean size), and by at most 0.03."], "outcome": "The top is a saddle that was converged on DFT's forces, with a negative curvature along its mode. DFT relaxations from its two sides gave the structures before and after it. Those could stop at 0.05 eV/Å, so either may be a shelf and no true minimum.", "top_above_the_reactants_eV": {"rev-vdW-DF2": 0.45, "r²SCAN+rVV10": 0.47, "optB88-vdW": 0.44, "RPBE": 0.41, "range": "0.06 eV, 14% of their mean size (0.03 eV without RPBE)"}, "reaction_energy_eV": {"rev-vdW-DF2": -0.83, "r²SCAN+rVV10": -0.92, "optB88-vdW": -0.78, "RPBE": -0.91, "range": "0.14 eV, 16% of their mean size (0.14 eV without RPBE)", "signs": "agree"}, "rates": {"about": "By transition-state theory, at kT/h over the highest in free energy of the top and the two sides, with no tunnelling, diffusion or count of equivalent paths. Where two fragments meet, a constant is per site, and is to be multiplied by both coverages. The adsorbate's atoms vibrate harmonically on a rigid slab, with imaginary modes and those under 50 cm⁻¹ raised to that, which understates the entropy of what is loosely bound.", "°C": [200, 300, 400], "forward": {"rev-vdW-DF2_zero_point_change_to_the_top_eV": -0.03, "rev-vdW-DF2_prefactor_over_the_top_at_300_°C_per_s": "7.9e+12", "log10_rate_constant_per_s": {"rev-vdW-DF2": [8.4, 9.2, 9.8], "r²SCAN+rVV10": [8.2, 9.0, 9.7], "optB88-vdW": [8.6, 9.3, 9.9], "RPBE": [8.8, 9.6, 10.1], "range": [0.6, 0.6, 0.4], "range_without_RPBE": [0.4, 0.3, 0.2]}}, "backward": {"rev-vdW-DF2_zero_point_change_to_the_top_eV": -0.01, "rev-vdW-DF2_prefactor_over_the_top_at_300_°C_per_s": "6.6e+12", "log10_rate_constant_per_s": {"rev-vdW-DF2": [-0.8, 1.6, 3.3], "r²SCAN+rVV10": [-2.0, 0.6, 2.5], "optB88-vdW": [0.0, 2.2, 3.8], "RPBE": [-1.1, 1.3, 3.1], "range": [2.0, 1.6, 1.3], "range_without_RPBE": [2.0, 1.6, 1.3]}}}, "in_rev-vdW-DF2": {"apart": {"Mo((CH3)3CN)2(N(CH3)2)*": "Mo to 4 Mo; N to 2 Mo (×2); N to 1 Mo", "Mo((CH3)3CN)2*": "Mo to 4 Mo; N to 3 Mo (×2)", "N(CH3)2*": "N to 2 Mo"}, "along_the_path": {"before": {"eV_against_the_top_on_the_structures_mesh": -0.44, "parting_Mo1–N34_Å": 2.17, "bonded": "Mo to 4 Mo; N to 2 Mo (×2); N to 1 Mo"}, "top": {"eV_against_the_top_on_the_structures_mesh": 0.0, "parting_Mo1–N34_Å": 2.65, "bonded": "Mo to 4 Mo; N to 2 Mo (×3)"}, "after": {"eV_against_the_top_on_the_structures_mesh": -0.41, "parting_Mo1–N34_Å": 3.43, "bonded": "Mo to 4 Mo; N to 2 Mo (×3)"}}, "at_the_top": {"bonds_to_the_slab_Å": {"Mo1–Mo(s)": [2.41, 2.5, 2.73, 3.24], "N15–Mo(s)": [2.16, 2.23], "N29–Mo(s)": [2.09, 2.31], "N34–Mo(s)": [2.23, 2.6]}, "own_bonds_Å": {"C2–C6": 1.53, "C6–C7": 1.53, "C6–C11": 1.54, "Mo1–N15": 2.04, "C6–N15": 1.49, "C16–C20": 1.54, "C20–C21": 1.54, "C20–C25": 1.53, "Mo1–N29": 2.1, "C20–N29": 1.5, "Mo1–N34": 2.65, "C30–N34": 1.47, "N34–C35": 1.47}, "bader_charge_e": -1.61, "bader_charges_e": {"Mo1": 0.85, "C2": 0.01, "C6": 0.35, "C7": -0.07, "C11": 0.01, "N15": -1.22, "C16": 0.01, "C20": 0.34, "C21": -0.02, "C25": -0.02, "N29": -1.17, "C30": 0.3, "N34": -1.09, "C35": 0.3}, "work_function_eV": {"clean": 4.84, "with_it": 3.63}, "d_band_centre_of_the_bonded_atoms_when_clean_eV": -0.2, "largest_move_of_a_slab_atom_Å": 0.25, "wavenumbers_cm-1": "228i 63 69 73 78 88 96 106 123 130 160 183 188 192 202 205 226 231 236 251 254 259 266 282 284 312 333 343 355 362 367 379 389 474 476 482 499 503 560 571 750 765 859 874 876 886 894 896 904 916 918 981 984 995 998 1002 1059 1097 1100 1135 1139 1164 1189 1190 1195 1199 1281 1294 1325 1336 1351 1354 1359 1378 1384 1389 1391 1404 1418 1419 1420 1424 1429 1432 1437 1440 1442 1446 1455 1467 2644 2703 2764 2838 2852 2854 2876 2897 2900 2917 2917 2922 2927 2929 2942 2976 2976 2981 2982 2986 2989 3007 3017 3018", "structure_Å": "Mo1 0.00 0.00 1.87; C2 3.26 -1.11 3.64; H3 2.36 -1.69 3.89; H4 3.82 -1.69 2.88; H5 3.89 -1.03 4.54; C6 2.89 0.27 3.09; C7 4.17 1.05 2.76; H8 4.80 1.23 3.64; H9 4.82 0.44 2.08; H10 3.92 2.04 2.33; C11 2.13 1.07 4.16; H12 1.90 2.08 3.79; H13 1.19 0.57 4.45; H14 2.74 1.17 5.08; N15 2.04 0.13 1.88; C16 -3.29 -1.87 3.58; H17 -3.49 -0.80 3.76; H18 -3.45 -2.41 4.53; H19 -4.02 -2.23 2.84; C20 -1.85 -2.08 3.08; C21 -0.87 -1.56 4.14; H22 -1.01 -0.48 4.31; H23 -1.01 -2.06 5.11; H24 0.18 -1.76 3.83; C25 -1.61 -3.58 2.88; H26 -1.75 -4.15 3.81; H27 -2.38 -4.00 2.18; H28 -0.60 -3.78 2.51; N29 -1.65 -1.30 1.82; C30 -0.70 3.06 2.93; H31 0.29 3.26 2.47; H32 -0.52 2.60 3.93; H33 -1.20 4.03 3.10; N34 -1.50 2.17 2.07; C35 -2.74 1.86 2.78; H36 -3.38 2.75 2.92; H37 -2.53 1.43 3.79; H38 -3.33 1.08 2.25; Mo(s) -1.06 1.34 0.05; Mo(s) -0.24 -1.50 0.00; Mo(s) 1.64 1.23 0.07; Mo(s) 2.47 -1.30 0.23; Mo(s) -2.90 -1.31 0.15; Mo(s) -2.06 3.77 0.09"}}, "notes": ["Whatever has over nine atoms other than H is in a wider cell than the rest. Each energy is taken against its own cell's clean slab."], "doubts": ["Some of these results are doubtful; see the notes after them."], "notes_on_the_results": {"doubts": ["Mo((CH3)3CN)2* has a ligand that touches its Mo only by another atom than the usual N, which is 3.46 Å away."]}, "run_times": ["a search for a fragment's poses with the learned potential PET-MAD (138 atoms): 463 s on 16 vCPUs (AMD EPYC).", "a search for a step's saddles with the learned potential PET-MAD (138 atoms): 1,364 s on 16 vCPUs (AMD EPYC).", "rev-vdW-DF2 search for a saddle and its ends in our DFT code, with the learned potential PET-MAD choosing the steps, 2 runs (138 atoms): 933 to 1,718 s each on 16 vCPUs (AMD EPYC).", "rev-vdW-DF2 relaxation of a slab in our DFT code (100 atoms): 112 s on 16 vCPUs (AMD EPYC).", "rev-vdW-DF2 single point on a slab in our DFT code, with a search for lower electronic states, 3 runs (100 to 138 atoms): 64 to 776 s each on 16 vCPUs (AMD EPYC).", "r²SCAN+rVV10 single point on a slab in our DFT code, with a search for lower electronic states, 2 runs (100 to 138 atoms): 253 to 365 s each on 16 vCPUs (AMD EPYC).", "optB88-vdW single point on a slab in our DFT code, with a search for lower electronic states, 2 runs (100 to 138 atoms): 78 to 105 s each on 16 vCPUs (AMD EPYC).", "RPBE single point on a slab in our DFT code, with a search for lower electronic states, 2 runs (100 to 138 atoms): 63 to 83 s each on 16 vCPUs (AMD EPYC).", "searches for saddles and their ends with a learned potential, and not DFT (138 atoms): 26 s on one shared H100.", "rev-vdW-DF2 force constants of an adsorbate by finite differences in our DFT code, 7 runs (138 atoms): 874 to 1,664 s each on 16 vCPUs (AMD EPYC, Intel Xeon)."]}